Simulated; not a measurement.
{"property": "migration barrier, by several methods", "host": "GaN", "host_structure": "wurtzite", "defect": "interstitial O", "charge": 0, "unpaired_electrons": 0, "definition": "The highest point of the lowest path that was found on which the guest can travel without end in at least one direction, counted from the defect's lowest form (a form is a relaxed local minimum), at a fixed charge and spin. As for diffusion in equilibrium, the path needn't pass through that form, though a guest that starts there has to get out of it first. The guest may take a host atom's site while that atom stays beside it (within 3.3 Å for the lowest form, unless the path has a lower one, and about 4.7 Å on the way, or 0.3 Å more in the larger cell). It leaves out the energy to form the defect, and any trapping at others. That path is r²SCAN's, for travel within the (0 0 1) plane. A rough first look in r²SCAN tried the charges +2, 0 and −2, and set aside +2, for which it had no lowest form that held its carriers. This one was taken as the lowest of the rest over part of the gap. It needn't be the stable one at a given Fermi level.", "in_every_method": "The structures are r²SCAN's, in fixed supercells on the host's r²SCAN lattice, and the other methods' values are at those. A method shares the doubts of those that it builds on. There is no zero-point, thermal or spin–orbit term, and the two functionals have no added dispersion term. The values are for supercells with no spin polarisation, and a state with opposite moments on two parts of the defect can be lower.", "check_against_measurements": "Only the two functionals were set against measurements of anything like this defect. The search can miss a lower form or path, which no later method would mend, and a measured barrier can include trapping or be along a harder direction.", "methods": [{"method": "r²SCAN", "program": "dft", "how": "Plane-wave PAW DFT, on the host's r²SCAN lattice, with the supercell fixed and all atoms free. Forms were relaxed from many starts and joined by climbing-image elastic bands, in r²SCAN at 420 eV, in 96 sites with one mean-value k-point. The search then went on from its low forms and hops in 300 sites with one mean-value k-point. In all it took 155 relaxations and 122 bands in r²SCAN. r²SCAN's barrier is from single points on the deciding structures, at 520 eV with 2×2×2 k-points. Those runs were made earlier, and aren't among the times below.", "known_error": "It missed 10 loosely measured barriers of interstitials, most in nitrides, by 0.43 eV on average (at worst 1.15 too low).", "barrier_eV": 1.8}, {"method": "HSE06", "program": "dft", "how": "r²SCAN's value, plus the change from r²SCAN to HSE06 in self-consistent single points, in 96 sites at 520 eV with one mean-value k-point.", "known_error": "With its own structures it did about as well as r²SCAN on those.", "barrier_eV": 2.19}, {"method": "RPA+ on r²SCAN's orbitals", "program": "dft", "how": "r²SCAN's value, plus the change from r²SCAN to exact exchange with random-phase correlation and a local short-range correction, evaluated once on r²SCAN's orbitals. That is for the whole cell of 96 sites at 500 eV, without the cores' correlation, at the one k-point (½, ½, 0).", "known_error": "It wasn't checked on this sort of defect, and was no nearer than r²SCAN to other guests' measured barriers. Another k-point moved its change by up to 0.24 eV in a test with a small gap, and by 0.03 or less in four others.", "barrier_eV": 1.79, "each_run_with_its_scf": ["28.1 minutes on 32 vCPUs, with 27 GiB", "33.8 minutes on 32 vCPUs, with 27 GiB"]}, {"method": "RPA+ on HSE06's orbitals", "program": "dft", "how": "HSE06's value, plus the change from HSE06 to exact exchange with random-phase correlation and a local short-range correction, evaluated once on HSE06's orbitals. That is for the whole cell of 96 sites at 500 eV, without the cores' correlation, at the one k-point (½, ½, 0).", "known_error": "It wasn't checked on this sort of defect, and was no nearer than r²SCAN to other guests' measured barriers. Other k-points moved its change by up to 0.05 eV in five hops in Si and Ge.", "barrier_eV": 1.86, "each_run_with_its_scf": ["34.8 minutes on 32 vCPUs, with 35 GiB", "38.9 minutes on 32 vCPUs, with 35 GiB"]}, {"method": "CCSD(T) embedded in RPA+", "program": "dft", "how": "The value in RPA+ on HSE06's orbitals, plus the change when coupled cluster with singles, doubles and perturbative triples replaces it for 62 electrons on and around 1 O, 2 N and 4 Ga, in the same cell and at the same k-point. It keeps about 8 to 11 virtual natural orbitals for each occupied one, with an MP2 correction for more. The rest of the crystal stays in RPA+.", "known_error": "It wasn't checked on this sort of defect, and was no nearer than r²SCAN to other guests' measured barriers. A larger region or more virtual orbitals moved it by up to 0.03 eV in five simple closed-shell hops.", "barrier_eV": 1.95, "each_run_with_its_scf_and_rpa": ["78.5 minutes on 32 vCPUs, with 40 GiB", "92.2 minutes on 32 vCPUs, with 40 GiB"]}], "warnings_in_those_runs": {"correlation_precision": "With these settings, the correlated method runs partly below double precision."}, "structures": {"about": "r²SCAN's places in the smaller cell, in Å, of the atoms near the change, at the minimum and then at the saddle, where like atoms are paired by nearness. The saddle needn't lie beside the minimum, so the arrows needn't show a single hop, and an atom's periodic image may be nearer to the guest than the place that is shown. A star marks CCSD(T)'s region.", "unit_cell_ang": [[3.183, 0.0, 0.0], [-1.591, 2.757, 0.0], [0.0, 0.0, 5.183]], "supercell_ang": [[0.0, 0.0, -10.367], [9.549, -5.513, 0.0], [-9.549, -5.513, 0.0]], "atoms": ["O* 0.00 0.00 0.00 → 0.00 1.20 0.58", "N* 0.67 -0.39 1.23 → 0.82 -0.53 0.60", "Ga* -1.16 0.67 1.40 → -1.28 0.46 1.53", "Ga* 0.52 -0.30 -1.71 → 0.57 -0.33 -1.29", "N* -1.07 2.47 0.70 → -1.09 2.79 0.60", "Ga* 2.25 0.63 1.43 → 2.18 0.62 1.32", "Ga* 0.54 3.35 1.33 → 0.59 3.39 1.32", "N -1.13 0.65 -2.07 → -1.04 0.60 -1.90", "Ga -1.05 2.42 -1.27 → -1.05 2.47 -1.29", "N 2.14 2.42 0.70 → 2.21 2.48 0.70", "Ga 0.58 -2.27 1.43 → 0.56 -2.24 1.36", "N -2.68 -0.31 0.70 → -2.71 -0.36 0.69", "Ga -2.62 -0.30 -1.27 → -2.63 -0.31 -1.28", "N 2.17 0.61 -1.97 → 2.15 0.61 -1.91", "N 0.56 -2.19 -1.97 → 0.54 -2.18 -1.92", "N -1.09 0.63 3.35 → -1.09 0.58 3.37", "Ga 2.13 2.42 -1.26 → 2.14 2.44 -1.25"]}, "run_times": ["r²SCAN single point, in the DFT code, 2 runs (97 atoms): 9 to 10 s each on 16 vCPUs (AMD EPYC).", "HSE06 single point, in the DFT code, 2 runs (97 atoms): 78 to 81 s each on 16 vCPUs (Intel Xeon).", "RPA+ single point on r²SCAN's orbitals, in the DFT code, 2 runs (97 atoms): 1,686 to 2,028 s each on 32 vCPUs (AMD EPYC).", "RPA+ single point on HSE06's orbitals, in the DFT code, 2 runs (97 atoms): 2,092 to 2,336 s each on 32 vCPUs (AMD EPYC).", "CCSD(T) within RPA+ single point on HSE06's orbitals, in the DFT code, 2 runs (97 atoms): 4,714 to 5,532 s each on 32 vCPUs (AMD EPYC)."]}